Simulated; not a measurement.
{"formula": "LaYMg17", "space_group": "R3m", "property": "electric field gradients and quadrupole couplings", "method": {"name": "r²SCAN", "program": "dft", "known_error": "In our tests on 74 crystals, 83 quadrupole couplings of various elements lay typically 10% from the measured ones, and within 25% four times in five, though small ones can be far off."}, "notes": ["The gradients are for atoms at rest. Vzz is the tensor's principal value of largest size. A coupling is the size of eQVzz/h, for the isotope's tabulated quadrupole moment Q (Stone, IAEA, INDC(NDS)-0833, 2021). A site's number counts its element's sites in the structure's order."], "caution": "Some of these results are doubtful; see the notes after them.", "structure": {"cell": {"a": 10.257, "c": 15.218}, "sites": [["La", "3a", 0, 0, 0.0009], ["Y", "3a", 0, 0, 0.339], ["Mg", "3a", 0, 0, 0.5683], ["Mg", "3a", 0, 0, 0.7662], ["Mg", "9b", 0.1661, 0.8339, 0.1532], ["Mg", "9b", 0.1681, 0.8319, 0.5026], ["Mg", "9b", 0.1727, 0.8273, 0.8491], ["Mg", "18c", 0.0331, 0.3644, 0.335]], "relaxed_in": "r²SCAN", "starting_structure": "a calculated one from the Alexandria database"}, "values": {"sites": {"La": {"Vzz_1e21_V_per_m2": 0.04}, "Y": {"Vzz_1e21_V_per_m2": 0.28, "asymmetry": 0.0}, "Mg1": {"Vzz_1e21_V_per_m2": -0.24, "asymmetry": 0.0, "isotope": "25Mg", "quadrupole_coupling_size_MHz": 1.14, "highest_NQR_line_MHz": 0.341}, "Mg2": {"Vzz_1e21_V_per_m2": -0.23, "asymmetry": 0.0, "isotope": "25Mg", "quadrupole_coupling_size_MHz": 1.09, "highest_NQR_line_MHz": 0.328}, "Mg3": {"Vzz_1e21_V_per_m2": -0.61, "asymmetry": 0.1, "isotope": "25Mg", "quadrupole_coupling_size_MHz": 2.91, "highest_NQR_line_MHz": 0.872}, "Mg4": {"Vzz_1e21_V_per_m2": 0.34, "asymmetry": 0.34, "isotope": "25Mg", "quadrupole_coupling_size_MHz": 1.65, "highest_NQR_line_MHz": 0.485}, "Mg5": {"Vzz_1e21_V_per_m2": 0.62, "asymmetry": 0.93, "isotope": "25Mg", "quadrupole_coupling_size_MHz": 2.98, "highest_NQR_line_MHz": 0.797}, "Mg6": {"Vzz_1e21_V_per_m2": 0.64, "asymmetry": 0.77, "isotope": "25Mg", "quadrupole_coupling_size_MHz": 3.06, "highest_NQR_line_MHz": 0.841}}}, "ground_state": {"method": "r²SCAN", "program": "dft", "energy_above_hull_meV_per_atom": 9, "magnetic_order": "none"}, "notes_on_the_results": {"notes": ["At La, a coarser mesh of k-points changes the gradient by 109%.", "At Y, Mg1, Mg2, Mg3, Mg4, Mg5 and Mg6, a coarser mesh of k-points may change the gradient by up to a quarter, or by 0.04 × 10²¹ V/m² where it is small.", "At La the asymmetry comes out as 0.00, with Vzz along c (towards a neighbouring Mg), and 139La's coupling and highest NQR line as 0.178 and 0.038 MHz. Only Vzz is given as a value, and it shows only that the gradient is near zero, since in a metal so small a one may be mostly the k-mesh's noise.", "Where the asymmetry is near 1, Vzz's sign and axis say little."]}, "run_times": {"this_property": ["r²SCAN single point with electric field gradients, 2 runs (19 atoms): 15 s (200 k-points) and 25 s (500 k-points) on 16 vCPUs (AMD EPYC)."]}}